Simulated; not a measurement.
{"pair": "Ar–As", "atomic_numbers": [18, 33], "series": ["Short-range repulsion between Ar and another atom", "Short-range repulsion between As and another atom"], "about": "The energy of two neutral atoms as they're pushed together, over that of the separate atoms in the same method. It sets how an ion scatters and slows in plasma etching, sputtering and implantation. Each value is that of the lowest electronic state found with the nuclei at rest. A real collision can be too fast to stay in that state, and can eject electrons, and in a solid the neighbours change the last few eV.", "method": "All-electron calculations in PySCF, spin-unrestricted, with scalar relativity (spin-free X2C), Gaussian nuclei, density fitting and no spin–orbit coupling. The basis is Dyall's uncontracted all-electron triple-zeta one, to which we added even-tempered diffuse functions, and d and f functions in its gaps. It has no counterpoise correction. Of the functionals, r²SCAN is the main one, and only ωB97M-V has a term for dispersion.", "search": "At each distance r²SCAN searched the spins and the numbers of filled σ, π, δ and φ orbitals, in the like double-zeta basis, with real orbitals and the symmetry C2v. It moved one electron at a time, tried the neighbouring distances' configurations and orbitals, and tried opposite spins on the two atoms. The other methods ranked up to twelve of its configurations within 2 eV of its lowest, in that basis. Its own lowest few and each of theirs were then run in the triple-zeta basis, where each method gives its lowest. They all start from r²SCAN's orbitals, so they can miss a state that it puts higher or lacks, as where Hartree–Fock would part the two spins further, or slide into another of the same symmetry. No solution's stability was tested, so one may be a saddle point, and too high. For each free atom, up to eight within 2 eV were run in every method. A d-block atom was also run from every high-spin filling of its s and d orbitals, and of their hybrids. Under about 100 eV, Hartree–Fock then made a like search of its own for the pair, and gives the lower of its two results. MP2 and CCSD(T) weren't run on that search's states.", "correlated_methods": "CCSD(T) is unrestricted MP2 in the triple-zeta basis, plus the difference between CCSD(T) and MP2 in the double-zeta one, without its highest empty orbitals. For the pair it's the lowest over the configurations that are lowest in r²SCAN, ωB97M-V or MP2. A run with an amplitude over 0.6 has broken down, and isn't counted, for the pair or for an atom. CCSD(T) also needs the same Hartree–Fock determinant in both bases. So under 100 eV it isn't given where a jump in the difference between their MP2 correlation energies suggests otherwise, as at about 0.2% of points. MP2 and CCSD(T) correlate the outer 23 of the 51 electrons, and are given only at distances where a gap still lies between those and the rest. In MP2 tests of four heavy pairs that freeze shallow shells, that raised the repulsion by up to 4% at 20 to 110 eV, and by up to 16% at a few eV.", "formulas": "ZBL, Kr–C and Molière aren't calculations of this pair. They're the general screened Coulomb formulas that simulators of sputtering and implantation use, with the last two on Firsov's screening length, as in SDTrimSP's manual (Mutzke et al., report IPP 2019-02).", "numerical_checks": "A sample of 89 pairs was searched again, about twice as widely. Atoms with open d shells are the hardest to search, and there is one such atom in 39 of those pairs, and two in 14. Of the sample's 1845 distances, the second search was over 0.05 eV lower at 5 (at worst by 0.08 eV, for Mg–La at 2.2 Å, or 4% of its energy of 2.11 eV), and the first at 4 (at worst by 0.12 eV, for Br–Zr at 2 Å, or 7.1% of its energy of -1.67 eV). At 24 test geometries of 12 pairs, a much finer grid, exact integrals on the same density, and dropping fewer nearly dependent functions each moved r²SCAN's repulsion by at most 0.004 eV, and at most 0.7%.", "lab_check": "This sort of pair hasn't been checked against measurements, which we have only for pairs of noble gases. Pairs of noble gases missed our check against 26 curves of 14 pairs, which were fitted to the scattering of fast beams between 1954 and 1974, and mostly come from one review (Leonas, Sov. Phys. Usp. 15, 266 (1973)). At the middles of those curves, from 0.4 to 78 eV, r²SCAN's closest approach is off by a mean 5.4% (the mark was 5%, the signed mean is +3.7% and the worst 13%), CCSD(T)'s by 5.4% and the ZBL formula's by 9.7%. In its changes between pairs, of a mean 0.61 Å, r²SCAN is off by 21% (the mark was a third), with the right sign in 219 of the 222 over 0.1 Å.", "free_atoms_in_r²SCAN": {"Ar": {"spin": 0, "highest_filled_level_eV": -10.71}, "As": {"spin": 3, "highest_filled_level_eV": -6.31}}, "energies_eV": [{"distance_Å": 0.2, "r²SCAN": 11017.3, "LDA": 10995.0, "PBE0": 11013.5, "ωB97M-V": 11018.9, "Hartree–Fock": 11031.6, "ZBL": 10766.9, "Kr–C": 10775.5, "Molière": 10451.2}, {"distance_Å": 0.25, "r²SCAN": 6745.2, "LDA": 6728.1, "PBE0": 6742.2, "ωB97M-V": 6746.7, "Hartree–Fock": 6755.1, "ZBL": 6657.1, "Kr–C": 6736.0, "Molière": 6665.3}, {"distance_Å": 0.3, "r²SCAN": 4366.6, "LDA": 4352.9, "PBE0": 4364.5, "ωB97M-V": 4368.0, "Hartree–Fock": 4374.1, "ZBL": 4355.3, "Kr–C": 4455.4, "Molière": 4538.6}, {"distance_Å": 0.35, "r²SCAN": 2983.2, "LDA": 2971.4, "PBE0": 2981.3, "ωB97M-V": 2984.4, "Hartree–Fock": 2989.6, "ZBL": 2971.3, "Kr–C": 3066.8, "Molière": 3235.4}, {"distance_Å": 0.4, "r²SCAN": 2136.9, "LDA": 2126.6, "PBE0": 2135.4, "ωB97M-V": 2138.3, "Hartree–Fock": 2143.3, "MP2": 2141.7, "CCSD(T)": 2141.8, "ZBL": 2094.6, "Kr–C": 2175.8, "Molière": 2383.3}, {"distance_Å": 0.45, "r²SCAN": 1575.9, "LDA": 1566.6, "PBE0": 1575.0, "ωB97M-V": 1577.5, "Hartree–Fock": 1584.3, "MP2": 1581.6, "CCSD(T)": 1581.9, "ZBL": 1516.1, "Kr–C": 1581.3, "Molière": 1798.2}, {"distance_Å": 0.5, "r²SCAN": 1154.5, "LDA": 1147.2, "PBE0": 1154.0, "ωB97M-V": 1156.2, "Hartree–Fock": 1160.5, "MP2": 1158.0, "CCSD(T)": 1158.5, "ZBL": 1121.4, "Kr–C": 1172.3, "Molière": 1381.2}, {"distance_Å": 0.6, "r²SCAN": 632.1, "LDA": 627.1, "PBE0": 631.9, "ωB97M-V": 633.4, "Hartree–Fock": 635.9, "MP2": 633.3, "CCSD(T)": 633.5, "ZBL": 645.8, "Kr–C": 676.1, "Molière": 846.2}, {"distance_Å": 0.7, "r²SCAN": 377.5, "LDA": 373.6, "PBE0": 377.6, "ωB97M-V": 378.7, "Hartree–Fock": 381.2, "MP2": 378.3, "CCSD(T)": 378.7, "ZBL": 391.8, "Kr–C": 410.1, "Molière": 536.6}, {"distance_Å": 0.8, "r²SCAN": 242.5, "LDA": 239.0, "PBE0": 242.7, "ωB97M-V": 243.5, "Hartree–Fock": 246.4, "MP2": 243.1, "CCSD(T)": 243.5, "ZBL": 247.0, "Kr–C": 258.6, "Molière": 348.3}, {"distance_Å": 0.9, "r²SCAN": 161.6, "LDA": 158.6, "PBE0": 161.8, "ωB97M-V": 162.5, "Hartree–Fock": 166.0, "MP2": 162.2, "CCSD(T)": 162.7, "ZBL": 160.5, "Kr–C": 168.0, "Molière": 229.9}, {"distance_Å": 1.0, "r²SCAN": 108.9, "LDA": 106.2, "PBE0": 109.0, "ωB97M-V": 109.6, "Hartree–Fock": 113.1, "MP2": 109.4, "CCSD(T)": 109.9, "ZBL": 106.8, "Kr–C": 111.6, "Molière": 153.7}, {"distance_Å": 1.1, "r²SCAN": 73.02, "LDA": 70.64, "PBE0": 73.13, "ωB97M-V": 73.61, "Hartree–Fock": 76.84, "MP2": 73.48, "CCSD(T)": 73.9, "ZBL": 72.5, "Kr–C": 75.55, "Molière": 103.8}, {"distance_Å": 1.2, "r²SCAN": 48.7, "LDA": 46.65, "PBE0": 48.79, "ωB97M-V": 49.18, "Hartree–Fock": 52.02, "MP2": 49.12, "CCSD(T)": 49.46, "ZBL": 50.11, "Kr–C": 51.85, "Molière": 70.7}, {"distance_Å": 1.3, "r²SCAN": 32.48, "LDA": 30.72, "PBE0": 32.55, "ωB97M-V": 32.86, "Hartree–Fock": 35.34, "MP2": 32.89, "CCSD(T)": 33.14, "ZBL": 35.2, "Kr–C": 35.98, "Molière": 48.49}, {"distance_Å": 1.4, "r²SCAN": 21.79, "LDA": 20.26, "PBE0": 21.84, "ωB97M-V": 22.08, "Hartree–Fock": 24.26, "MP2": 22.2, "CCSD(T)": 22.36, "ZBL": 25.08, "Kr–C": 25.19, "Molière": 33.46}, {"distance_Å": 1.5, "r²SCAN": 14.78, "LDA": 13.43, "PBE0": 14.81, "ωB97M-V": 15.0, "Hartree–Fock": 16.94, "MP2": 15.19, "CCSD(T)": 15.28, "ZBL": 18.12, "Kr–C": 17.77, "Molière": 23.2}, {"distance_Å": 1.6, "r²SCAN": 10.18, "LDA": 8.973, "PBE0": 10.2, "ωB97M-V": 10.34, "Hartree–Fock": 12.11, "MP2": 10.59, "CCSD(T)": 10.63, "ZBL": 13.25, "Kr–C": 12.6, "Molière": 16.16}, {"distance_Å": 1.8, "r²SCAN": 5.189, "LDA": 4.179, "PBE0": 5.186, "ωB97M-V": 5.239, "Hartree–Fock": 6.761, "MP2": 5.57, "CCSD(T)": 5.536, "ZBL": 7.323, "Kr–C": 6.434, "Molière": 7.934}, {"distance_Å": 2.0, "r²SCAN": 3.043, "LDA": 2.171, "PBE0": 3.019, "ωB97M-V": 3.003, "Hartree–Fock": 4.354, "MP2": 3.394, "CCSD(T)": 3.302, "ZBL": 4.208, "Kr–C": 3.333, "Molière": 3.942}, {"distance_Å": 2.2, "r²SCAN": 2.153, "LDA": 1.389, "PBE0": 2.109, "ωB97M-V": 2.031, "Hartree–Fock": 3.241, "MP2": 2.464, "CCSD(T)": 2.327, "ZBL": 2.496, "Kr–C": 1.745, "Molière": 1.979}, {"distance_Å": 2.4, "r²SCAN": 1.362, "LDA": 0.945, "PBE0": 1.362, "ωB97M-V": 1.432, "Hartree–Fock": 1.933, "MP2": 1.458, "CCSD(T)": 1.496, "ZBL": 1.52, "Kr–C": 0.922, "Molière": 1.002}, {"distance_Å": 2.6, "r²SCAN": 0.748, "LDA": 0.433, "PBE0": 0.747, "ωB97M-V": 0.778, "Hartree–Fock": 1.135, "MP2": 0.791, "CCSD(T)": 0.821, "ZBL": 0.944, "Kr–C": 0.491, "Molière": 0.511}, {"distance_Å": 2.8, "r²SCAN": 0.402, "LDA": 0.168, "PBE0": 0.402, "ωB97M-V": 0.409, "Hartree–Fock": 0.66, "MP2": 0.413, "CCSD(T)": 0.436, "ZBL": 0.596, "Kr–C": 0.263, "Molière": 0.262}, {"distance_Å": 3.0, "r²SCAN": 0.208, "LDA": 0.039, "PBE0": 0.211, "ωB97M-V": 0.205, "Hartree–Fock": 0.38, "MP2": 0.205, "CCSD(T)": 0.22, "ZBL": 0.381, "Kr–C": 0.141, "Molière": 0.135}, {"distance_Å": 3.25, "r²SCAN": 0.085, "LDA": -0.027, "PBE0": 0.09, "ωB97M-V": 0.079, "Hartree–Fock": 0.188, "MP2": 0.073, "CCSD(T)": 0.084, "ZBL": 0.221, "Kr–C": 0.066, "Molière": 0.059}, {"distance_Å": 3.5, "r²SCAN": 0.029, "LDA": -0.044, "PBE0": 0.035, "ωB97M-V": 0.024, "Hartree–Fock": 0.092, "MP2": 0.017, "CCSD(T)": 0.023, "ZBL": 0.129, "Kr–C": 0.031, "Molière": 0.026}], "closest_approach": {"about": "The turning point of a head-on collision with that energy in the centre-of-mass frame, by interpolating each method's energies.", "values": [{"energy_eV": 1, "distance_Å": {"r²SCAN": 2.507, "LDA": 2.376, "PBE0": 2.507, "ωB97M-V": 2.523, "Hartree–Fock": 2.647, "MP2": 2.525, "CCSD(T)": 2.537, "ZBL": 2.575, "Kr–C": 2.375, "Molière": 2.4}, "formulas'_errors_in_%_of_r²SCAN's_distance": {"ZBL": 2.7, "Kr–C": -5.3, "Molière": -4.2}, "of_the_methods_but_Hartree–Fock": {"spread_in_%_of_r²SCAN's_distance": 6.4, "against_ZBL": "all stop the atoms closer together"}}, {"energy_eV": 3, "distance_Å": {"r²SCAN": 2.007, "LDA": 1.895, "PBE0": 2.003, "ωB97M-V": 2.0, "Hartree–Fock": 2.237, "MP2": 2.075, "CCSD(T)": 2.051, "ZBL": 2.128, "Kr–C": 2.032, "Molière": 2.079}, "formulas'_errors_in_%_of_r²SCAN's_distance": {"ZBL": 6.1, "Kr–C": 1.3, "Molière": 3.6}, "of_the_methods_but_Hartree–Fock": {"spread_in_%_of_r²SCAN's_distance": 9.0, "against_ZBL": "all stop the atoms closer together"}}, {"energy_eV": 10, "distance_Å": {"r²SCAN": 1.605, "LDA": 1.573, "PBE0": 1.606, "ωB97M-V": 1.609, "Hartree–Fock": 1.661, "MP2": 1.616, "CCSD(T)": 1.618, "ZBL": 1.693, "Kr–C": 1.668, "Molière": 1.735}, "formulas'_errors_in_%_of_r²SCAN's_distance": {"ZBL": 5.5, "Kr–C": 3.9, "Molière": 8.1}, "of_the_methods_but_Hartree–Fock": {"spread_in_%_of_r²SCAN's_distance": 2.8, "against_ZBL": "all stop the atoms closer together"}}, {"energy_eV": 30, "distance_Å": {"r²SCAN": 1.32, "LDA": 1.306, "PBE0": 1.32, "ωB97M-V": 1.323, "Hartree–Fock": 1.343, "MP2": 1.323, "CCSD(T)": 1.325, "ZBL": 1.347, "Kr–C": 1.351, "Molière": 1.43}, "formulas'_errors_in_%_of_r²SCAN's_distance": {"ZBL": 2.0, "Kr–C": 2.3, "Molière": 8.3}, "of_the_methods_but_Hartree–Fock": {"spread_in_%_of_r²SCAN's_distance": 1.5, "against_ZBL": "all stop the atoms closer together"}}, {"energy_eV": 100, "distance_Å": {"r²SCAN": 1.021, "LDA": 1.015, "PBE0": 1.022, "ωB97M-V": 1.023, "Hartree–Fock": 1.032, "MP2": 1.023, "CCSD(T)": 1.024, "ZBL": 1.017, "Kr–C": 1.028, "Molière": 1.11}, "formulas'_errors_in_%_of_r²SCAN's_distance": {"ZBL": -0.5, "Kr–C": 0.6, "Molière": 8.6}, "of_the_methods_but_Hartree–Fock": {"spread_in_%_of_r²SCAN's_distance": 0.9, "against_ZBL": "they disagree on the sign"}}, {"energy_eV": 300, "distance_Å": {"r²SCAN": 0.75, "LDA": 0.748, "PBE0": 0.751, "ωB97M-V": 0.751, "Hartree–Fock": 0.753, "MP2": 0.751, "CCSD(T)": 0.751, "ZBL": 0.757, "Kr–C": 0.767, "Molière": 0.835}, "formulas'_errors_in_%_of_r²SCAN's_distance": {"ZBL": 0.9, "Kr–C": 2.2, "Molière": 11.3}, "of_the_methods_but_Hartree–Fock": {"spread_in_%_of_r²SCAN's_distance": 0.5, "against_ZBL": "all stop the atoms closer together"}}, {"energy_eV": 1000, "distance_Å": {"r²SCAN": 0.523, "LDA": 0.522, "PBE0": 0.523, "ωB97M-V": 0.523, "Hartree–Fock": 0.524, "MP2": 0.523, "CCSD(T)": 0.524, "ZBL": 0.52, "Kr–C": 0.528, "Molière": 0.565}, "formulas'_errors_in_%_of_r²SCAN's_distance": {"ZBL": -0.6, "Kr–C": 0.9, "Molière": 8.0}, "of_the_methods_but_Hartree–Fock": {"spread_in_%_of_r²SCAN's_distance": 0.3, "against_ZBL": "all stop the atoms farther apart"}}, {"energy_eV": 3000, "distance_Å": {"r²SCAN": 0.3492, "LDA": 0.3487, "PBE0": 0.3491, "ωB97M-V": 0.3493, "Hartree–Fock": 0.3495, "ZBL": 0.3487, "Kr–C": 0.3531, "Molière": 0.3619}, "formulas'_errors_in_%_of_r²SCAN's_distance": {"ZBL": -0.2, "Kr–C": 1.1, "Molière": 3.6}, "of_the_methods_but_Hartree–Fock": {"spread_in_%_of_r²SCAN's_distance": 0.2, "against_ZBL": "they disagree on the sign"}}]}, "momentum_transfer_cross_section": {"about": "The classical scattering integral of 1 − cos θ over the impact area, at that energy in the centre-of-mass frame, by our own quadrature. A calculated curve counts only where it's positive, so the pair's attraction is left out. The nuclear stopping is the energy that the moving atom loses to one at rest, integrated over the impact area, and so is that area times half its loss in a head-on collision. It's for the elements' mean masses, and leaves out electronic stopping.", "values": [{"energy_eV": 100, "area_Å²": {"r²SCAN": 3.85, "LDA": 3.8, "PBE0": 3.86, "ωB97M-V": 3.87, "Hartree–Fock": 3.94, "MP2": 3.86, "CCSD(T)": 3.87, "ZBL": 3.87, "Kr–C": 3.95, "Molière": 4.54}, "formulas'_errors_in_%_of_r²SCAN's_area": {"ZBL": 0.3, "Kr–C": 2.5, "Molière": 17.9}, "nuclear_stopping": {"Ar on As": {"energy_in_the_laboratory_eV": 153, "eV_Å²": {"r²SCAN": 268.0, "ZBL": 269.0}}, "As on Ar": {"energy_in_the_laboratory_eV": 288, "eV_Å²": {"r²SCAN": 503.0, "ZBL": 504.0}}}}, {"energy_eV": 300, "area_Å²": {"r²SCAN": 2.22, "LDA": 2.2, "PBE0": 2.22, "ωB97M-V": 2.23, "Hartree–Fock": 2.25, "MP2": 2.22, "CCSD(T)": 2.23, "ZBL": 2.22, "Kr–C": 2.28, "Molière": 2.69}, "formulas'_errors_in_%_of_r²SCAN's_area": {"ZBL": -0.2, "Kr–C": 2.5, "Molière": 21.2}, "nuclear_stopping": {"Ar on As": {"energy_in_the_laboratory_eV": 460, "eV_Å²": {"r²SCAN": 463.0, "ZBL": 462.0}}, "As on Ar": {"energy_in_the_laboratory_eV": 863, "eV_Å²": {"r²SCAN": 869.0, "ZBL": 867.0}}}}, {"energy_eV": 1000, "area_Å²": {"r²SCAN": 1.08, "LDA": 1.08, "PBE0": 1.08, "ωB97M-V": 1.09, "Hartree–Fock": 1.09, "MP2": 1.09, "CCSD(T)": 1.09, "ZBL": 1.09, "Kr–C": 1.13, "Molière": 1.32}, "formulas'_errors_in_%_of_r²SCAN's_area": {"ZBL": 0.9, "Kr–C": 3.9, "Molière": 21.9}, "nuclear_stopping": {"Ar on As": {"energy_in_the_laboratory_eV": 1533, "eV_Å²": {"r²SCAN": 754.0, "ZBL": 761.0}}, "As on Ar": {"energy_in_the_laboratory_eV": 2875, "eV_Å²": {"r²SCAN": 1410.0, "ZBL": 1430.0}}}}, {"energy_eV": 3000, "area_Å²": {"r²SCAN": 0.526, "LDA": 0.524, "PBE0": 0.526, "ωB97M-V": 0.527, "Hartree–Fock": 0.527, "ZBL": 0.518, "Kr–C": 0.534, "Molière": 0.588}, "formulas'_errors_in_%_of_r²SCAN's_area": {"ZBL": -1.5, "Kr–C": 1.4, "Molière": 11.8}, "nuclear_stopping": {"Ar on As": {"energy_in_the_laboratory_eV": 4600, "eV_Å²": {"r²SCAN": 1100.0, "ZBL": 1080.0}}, "As on Ar": {"energy_in_the_laboratory_eV": 8626, "eV_Å²": {"r²SCAN": 2060.0, "ZBL": 2030.0}}}}]}, "electronic_states": {"about": "In r²SCAN. The screening is the energy as a share of the bare nuclei's repulsion. The spin is the excess of electrons with one spin over those with the other, or 2S. Where S² is well over S(S + 1), the determinant mixes several spin states, and its spin needn't be the true ground state's. Other methods' spins are given where their lowest configuration's differs. A dipole is positive if the second atom's end is. The next configuration's energy is over the lowest's, and is given only where one that was run lies within 1 eV. It has to differ in its numbers of σ, π, δ or φ electrons, or of doubly filled orbitals.", "values": [{"distance_Å": 0.2, "screening": 0.258, "electrons": "21 σ, 24 π, 6 δ", "spin": 3, "S²": 3.75, "highest_filled_level_eV": -2.61, "dipole_D": -0.69, "next_configuration_eV": 0.11, "starts_tried": 20}, {"distance_Å": 0.25, "screening": 0.197, "electrons": "21 σ, 24 π, 6 δ", "spin": 3, "S²": 3.75, "highest_filled_level_eV": -4.5, "dipole_D": -1.59, "next_configuration_eV": 0.97, "starts_tried": 18}, {"distance_Å": 0.3, "screening": 0.153, "electrons": "21 σ, 24 π, 6 δ", "spin": 3, "S²": 3.75, "highest_filled_level_eV": -4.3, "dipole_D": -3.37, "spin_in_other_methods": {"PBE0": 1, "ωB97M-V": 1, "Hartree–Fock": 1}, "next_configuration_eV": 0.12, "starts_tried": 17}, {"distance_Å": 0.35, "screening": 0.122, "electrons": "22 σ, 24 π, 5 δ", "spin": 1, "S²": 0.75, "highest_filled_level_eV": -5.46, "dipole_D": -4.1, "next_configuration_eV": 0.74, "starts_tried": 16}, {"distance_Å": 0.4, "screening": 0.0999, "electrons": "22 σ, 23 π, 6 δ", "spin": 3, "S²": 3.76, "highest_filled_level_eV": -4.0, "dipole_D": -3.16, "next_configuration_eV": 0.37, "starts_tried": 20}, {"distance_Å": 0.45, "screening": 0.0829, "electrons": "22 σ, 23 π, 6 δ", "spin": 3, "S²": 3.76, "highest_filled_level_eV": -3.07, "dipole_D": -3.94, "starts_tried": 20}, {"distance_Å": 0.5, "screening": 0.0675, "electrons": "23 σ, 22 π, 6 δ", "spin": 5, "S²": 8.75, "highest_filled_level_eV": -3.33, "dipole_D": -1.07, "next_configuration_eV": 0.9, "starts_tried": 21}, {"distance_Å": 0.6, "screening": 0.0443, "electrons": "24 σ, 22 π, 5 δ", "spin": 3, "S²": 3.76, "highest_filled_level_eV": -3.52, "dipole_D": -1.72, "starts_tried": 19}, {"distance_Å": 0.7, "screening": 0.0309, "electrons": "24 σ, 22 π, 5 δ", "spin": 3, "S²": 3.76, "highest_filled_level_eV": -3.19, "dipole_D": -1.81, "starts_tried": 17}, {"distance_Å": 0.8, "screening": 0.0227, "electrons": "24 σ, 22 π, 5 δ", "spin": 3, "S²": 3.76, "highest_filled_level_eV": -2.54, "dipole_D": -1.9, "spin_in_other_methods": {"LDA": 1, "ωB97M-V": 1, "MP2": 1, "CCSD(T)": 1}, "next_configuration_eV": 0.09, "starts_tried": 18}, {"distance_Å": 0.9, "screening": 0.017, "electrons": "24 σ, 23 π, 4 δ", "spin": 1, "S²": 0.76, "highest_filled_level_eV": -2.94, "dipole_D": -3.22, "next_configuration_eV": 0.95, "starts_tried": 14}, {"distance_Å": 1.0, "screening": 0.0127, "electrons": "24 σ, 23 π, 4 δ", "spin": 1, "S²": 0.76, "highest_filled_level_eV": -3.01, "dipole_D": -3.45, "starts_tried": 14}, {"distance_Å": 1.1, "screening": 0.00939, "electrons": "24 σ, 23 π, 4 δ", "spin": 1, "S²": 0.76, "highest_filled_level_eV": -3.09, "dipole_D": -3.67, "starts_tried": 14}, {"distance_Å": 1.2, "screening": 0.00683, "electrons": "24 σ, 23 π, 4 δ", "spin": 1, "S²": 0.76, "highest_filled_level_eV": -3.2, "dipole_D": -3.83, "starts_tried": 9}, {"distance_Å": 1.3, "screening": 0.00494, "electrons": "24 σ, 23 π, 4 δ", "spin": 1, "S²": 0.76, "highest_filled_level_eV": -3.32, "dipole_D": -3.92, "starts_tried": 8}, {"distance_Å": 1.4, "screening": 0.00357, "electrons": "24 σ, 23 π, 4 δ", "spin": 1, "S²": 0.76, "highest_filled_level_eV": -3.44, "dipole_D": -3.94, "starts_tried": 8}, {"distance_Å": 1.5, "screening": 0.00259, "electrons": "24 σ, 23 π, 4 δ", "spin": 1, "S²": 0.76, "highest_filled_level_eV": -3.56, "dipole_D": -3.89, "starts_tried": 8}, {"distance_Å": 1.6, "screening": 0.0019, "electrons": "24 σ, 23 π, 4 δ", "spin": 1, "S²": 0.76, "highest_filled_level_eV": -3.66, "dipole_D": -3.79, "starts_tried": 8}, {"distance_Å": 1.8, "screening": 0.00109, "electrons": "24 σ, 23 π, 4 δ", "spin": 1, "S²": 0.76, "highest_filled_level_eV": -3.85, "dipole_D": -3.44, "starts_tried": 8}, {"distance_Å": 2.0, "screening": 0.000712, "electrons": "24 σ, 23 π, 4 δ", "spin": 1, "S²": 0.76, "highest_filled_level_eV": -4.01, "dipole_D": -2.97, "starts_tried": 9}, {"distance_Å": 2.2, "screening": 0.000554, "electrons": "24 σ, 23 π, 4 δ", "spin": 1, "S²": 0.76, "highest_filled_level_eV": -4.16, "dipole_D": -2.47, "next_configuration_eV": 0.29, "starts_tried": 9}, {"distance_Å": 2.4, "screening": 0.000382, "electrons": "25 σ, 22 π, 4 δ", "spin": 3, "S²": 3.75, "highest_filled_level_eV": -4.52, "dipole_D": -1.68, "next_configuration_eV": 0.46, "starts_tried": 10}, {"distance_Å": 2.6, "screening": 0.000227, "electrons": "25 σ, 22 π, 4 δ", "spin": 3, "S²": 3.75, "highest_filled_level_eV": -5.12, "dipole_D": -1.18, "next_configuration_eV": 0.98, "starts_tried": 11}, {"distance_Å": 2.8, "screening": 0.000131, "electrons": "25 σ, 22 π, 4 δ", "spin": 3, "S²": 3.75, "highest_filled_level_eV": -5.55, "dipole_D": -0.8, "starts_tried": 11}, {"distance_Å": 3.0, "screening": 7.31e-05, "electrons": "25 σ, 22 π, 4 δ", "spin": 3, "S²": 3.75, "highest_filled_level_eV": -5.84, "dipole_D": -0.52, "starts_tried": 11}, {"distance_Å": 3.25, "screening": 3.23e-05, "electrons": "25 σ, 22 π, 4 δ", "spin": 3, "S²": 3.75, "highest_filled_level_eV": -6.06, "dipole_D": -0.3, "starts_tried": 11}, {"distance_Å": 3.5, "screening": 1.2e-05, "electrons": "25 σ, 22 π, 4 δ", "spin": 3, "S²": 3.75, "highest_filled_level_eV": -6.18, "dipole_D": -0.16, "starts_tried": 11}]}, "convergence_with_the_basis": [{"distance_Å": 0.35, "r²SCAN_eV": {"double_zeta": 3011.8, "triple_zeta": 2983.2, "quadruple_zeta": 2980.5}, "triple_over_quadruple_in_%": 0.1}, {"distance_Å": 0.8, "r²SCAN_eV": {"double_zeta": 245.2, "triple_zeta": 242.5, "quadruple_zeta": 242.0}, "triple_over_quadruple_in_%": 0.2}, {"distance_Å": 1.3, "r²SCAN_eV": {"double_zeta": 32.92, "triple_zeta": 32.48, "quadruple_zeta": 32.4}, "triple_over_quadruple_in_%": 0.3}, {"distance_Å": 2.0, "r²SCAN_eV": {"double_zeta": 3.088, "triple_zeta": 3.043, "quadruple_zeta": 3.023}, "triple_over_quadruple_in_%": 0.7}], "against_VASP": {"about": "How close VASP's PAW files can come. These are other runs than those above: r²SCAN without spin and with Fermi smearing of 0.3 eV, for the pair and its atoms, so that both codes treat spin and occupations alike. The values are free energies. VASP had its PBE-made files, a cubic box of 11 Å and the stated cutoff. Its error is against PySCF with all electrons, and includes those of its frozen cores, its overlapping spheres, its cutoff and its box, and that of PySCF's basis. The box's reached 3.5% in tests with Cs, at 3 eV. VASP's error is given as a percentage only where the all-electron repulsion is over 3 eV. A null is a run that didn't converge or finish, as VASP's may not where its spheres overlap far.", "values": [{"distance_Å": 0.8, "all_electrons_eV": 241.2, "VASP_eV": {"Ar and As at 400 eV": 251.4, "Ar and As_d at 400 eV": 276.2, "Ar_GW and As_sv_GW at 900 eV": 241.1}, "error_in_%": {"Ar and As at 400 eV": 4.2, "Ar and As_d at 400 eV": 14.5, "Ar_GW and As_sv_GW at 900 eV": 0.0}}, {"distance_Å": 0.9, "all_electrons_eV": 160.3, "VASP_eV": {"Ar and As at 400 eV": 178.5, "Ar and As_d at 400 eV": 183.9, "Ar_GW and As_sv_GW at 900 eV": 154.9}, "error_in_%": {"Ar and As at 400 eV": 11.4, "Ar and As_d at 400 eV": 14.7, "Ar_GW and As_sv_GW at 900 eV": -3.4}}, {"distance_Å": 1.0, "all_electrons_eV": 107.6, "VASP_eV": {"Ar and As at 400 eV": 121.5, "Ar and As_d at 400 eV": 120.8, "Ar_GW and As_sv_GW at 900 eV": 104.7}, "error_in_%": {"Ar and As at 400 eV": 12.9, "Ar and As_d at 400 eV": 12.3, "Ar_GW and As_sv_GW at 900 eV": -2.7}}, {"distance_Å": 1.1, "all_electrons_eV": 71.7, "VASP_eV": {"Ar and As at 400 eV": 79.98, "Ar and As_d at 400 eV": 78.15, "Ar_GW and As_sv_GW at 900 eV": 72.2}, "error_in_%": {"Ar and As at 400 eV": 11.6, "Ar and As_d at 400 eV": 9.0, "Ar_GW and As_sv_GW at 900 eV": 0.7}}, {"distance_Å": 1.2, "all_electrons_eV": 47.38, "VASP_eV": {"Ar and As at 400 eV": 51.82, "Ar and As_d at 400 eV": 49.93, "Ar_GW and As_sv_GW at 900 eV": 49.18}, "error_in_%": {"Ar and As at 400 eV": 9.4, "Ar and As_d at 400 eV": 5.4, "Ar_GW and As_sv_GW at 900 eV": 3.8}}, {"distance_Å": 1.3, "all_electrons_eV": 31.16, "VASP_eV": {"Ar and As at 400 eV": 33.47, "Ar and As_d at 400 eV": 31.84, "Ar_GW and As_sv_GW at 900 eV": 32.65}, "error_in_%": {"Ar and As at 400 eV": 7.4, "Ar and As_d at 400 eV": 2.2, "Ar_GW and As_sv_GW at 900 eV": 4.8}}, {"distance_Å": 1.4, "all_electrons_eV": 20.47, "VASP_eV": {"Ar and As at 400 eV": 21.71, "Ar and As_d at 400 eV": 20.48, "Ar_GW and As_sv_GW at 900 eV": 21.21}, "error_in_%": {"Ar and As at 400 eV": 6.1, "Ar and As_d at 400 eV": 0.1, "Ar_GW and As_sv_GW at 900 eV": 3.6}}, {"distance_Å": 1.5, "all_electrons_eV": 13.46, "VASP_eV": {"Ar and As at 400 eV": 14.15, "Ar and As_d at 400 eV": 13.35, "Ar_GW and As_sv_GW at 900 eV": 13.71}, "error_in_%": {"Ar and As at 400 eV": 5.1, "Ar and As_d at 400 eV": -0.8, "Ar_GW and As_sv_GW at 900 eV": 1.8}}, {"distance_Å": 1.6, "all_electrons_eV": 8.882, "VASP_eV": {"Ar and As at 400 eV": 9.254, "Ar and As_d at 400 eV": 8.814, "Ar_GW and As_sv_GW at 900 eV": 8.934}, "error_in_%": {"Ar and As at 400 eV": 4.2, "Ar and As_d at 400 eV": -0.8, "Ar_GW and As_sv_GW at 900 eV": 0.6}}, {"distance_Å": 1.8, "all_electrons_eV": 3.914, "VASP_eV": {"Ar and As at 400 eV": 4.003, "Ar and As_d at 400 eV": 3.925, "Ar_GW and As_sv_GW at 900 eV": 3.916}, "error_in_%": {"Ar and As at 400 eV": 2.3, "Ar and As_d at 400 eV": 0.3, "Ar_GW and As_sv_GW at 900 eV": 0.0}}, {"distance_Å": 2.0, "all_electrons_eV": 1.792, "VASP_eV": {"Ar and As at 400 eV": 1.815, "Ar and As_d at 400 eV": 1.799, "Ar_GW and As_sv_GW at 900 eV": 1.795}}]}, "run_times": ["a free atom's levels in PySCF, in r²SCAN and then Hartree–Fock, to choose its frozen core, 2 runs (1 atoms): 3 s each on 16 vCPUs (AMD EPYC, Intel Xeon).", "all-electron runs of a free atom in PySCF: a search of its configurations in r²SCAN, and then LDA, PBE0, ωB97M-V, Hartree–Fock, MP2 and CCSD(T), 2 runs (1 atoms): 6 to 27 s each on 16 vCPUs (Intel Xeon).", "all-electron runs of the pair at each distance in PySCF: a search of its configurations in r²SCAN, and then LDA, PBE0, ωB97M-V, Hartree–Fock, MP2 and CCSD(T) (2 atoms): 1,108 s on 32 vCPUs (AMD EPYC).", "a search of the pair's configurations, in all-electron Hartree–Fock in PySCF (2 atoms): 280 s on 16 vCPUs (AMD EPYC).", "all-electron r²SCAN single points without spin in PySCF, of the pair and its atoms (2 atoms): 67 s on 16 vCPUs (AMD EPYC)."]}